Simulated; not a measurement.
{"formula": "Sr(PF6)2", "space_group": "P-4m2", "property": "effective masses", "method": {"name": "r²SCAN+rVV10 without spin–orbit coupling or phonons, as the bare bands' conductivity masses, averaged over each edge's carriers at 300 K", "program": "The DFT code and BoltzTraP2 26.3.1", "known_error": "We have no test on bands as narrow as its holes', whose masses depend strongly on the functional, and whose real carriers often hop as small polarons, while in our tests the electrons' masses of 12 semiconductors were 8% off HSE06's."}, "notes": ["A carrier's mass is the harmonic mean over directions.", "The distance to the next band is the least at one k-point, among the states within 0.1 eV of the edge.", "The remaining notes are on the crystal's structure and ground state.", "The gap of a halide in r²SCAN+rVV10 is typically 25 to 35% too narrow, by our tests."], "structure": {"cell": {"a": 5.287, "c": 7.304}, "sites": [["Sr", "1a", 0, 0, 0], ["P", "2g", 0, 0.5, 0.2646], ["F", "2g", 0, 0.5, 0.0315], ["F", "2g", 0, 0.5, 0.4773], ["F", "8l", 0.2143, 0.2824, 0.2514]], "relaxed_in": "r²SCAN+rVV10", "starting_structure": "a calculated one, made by putting other elements into a structure from the Materials Project or the Crystallography Open Database and relaxing it with the learned potential PET-OMat"}, "values": {"electron_mass_mₑ": 0.65, "electron_masses_by_direction_mₑ": {"in the ab plane": 0.64, "along c": 0.67}, "electron_density_of_states_mass_mₑ": 0.64, "effective_density_of_conduction_states_at_300_K_per_cm3": 1.3e+19, "conduction_bottom_at": "Γ", "distance_to_the_next_conduction_band_eV": 1.68, "hole_mass_mₑ": 6.7, "hole_masses_by_direction_mₑ": {"in the ab plane": 9.7, "along c": 4.2}, "hole_density_of_states_mass_mₑ": 11, "effective_density_of_valence_states_at_300_K_per_cm3": 8.9e+20, "valence_top_at": "M", "distance_to_the_next_valence_band_eV": 0.0}, "ground_state": {"method": "r²SCAN+rVV10", "program": "dft", "energy_above_hull_meV_per_atom": 3, "magnetic_order": "none"}, "run_times": {"this_property": ["r²SCAN+rVV10 single point with band energies (15 atoms, 54 k-points, bands at 39 k-points): 18 s on 4 vCPUs (AMD EPYC).", "r²SCAN+rVV10 single point with band energies, 4 runs (15 atoms, 54 k-points): from 13 s to 24 s (both of those: bands at 320 k-points) on 16 vCPUs (AMD EPYC), summing to 72 s.", "BoltzTraP2, band interpolation and Boltzmann transport (15 atoms, 7 bands, 309 irreducible k-points): 7 s on 4 vCPUs (AMD EPYC).", "Together these used 21 vCPU-minutes."]}}